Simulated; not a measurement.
{"formula": "LaMn3Sc4O12", "space_group": "Im-3", "property": "band gap", "method": {"name": "HSE06, without phonons or spin–orbit coupling", "program": "dft", "known_error": "In our tests on 44 magnetic insulators of 3d metals, HSE06 missed the measured gap, mostly an edge of absorption, by 0.7 eV on average, and was usually too wide."}, "notes": ["Whether the gap is direct is judged in the zone of the magnetic cell, which is twice as large as the crystal's primitive cell and folds its bands.", "Excitations within a partly filled d shell can absorb light far below this gap.", "The remaining notes are on the crystal's structure and ground state.", "r²SCAN+U can choose the wrong magnetic order, or give one to a crystal that really has none."], "structure": {"cell": {"a": 7.711}, "sites": [["La", "2a", 0, 0, 0], ["Mn", "6b", 0, 0.5, 0.5], ["Sc", "8c", 0.25, 0.25, 0.25], ["O", "24g", 0, 0.1655, 0.3131]], "relaxed_in": "r²SCAN+U (U = 1.7 eV on Mn)", "starting_structure": "a calculated one from the Alexandria database"}, "values": {"band_gap_eV": 4.14, "gap_type": "direct", "least_direct_gap_eV": 4.14, "sizes_of_the_largest_moments_within_atomic_spheres_μB": {"Mn": 3.34}}, "ground_state": {"method": "r²SCAN+U", "program": "dft", "energy_above_hull_meV_per_atom": 52, "band_gap_eV": 2.8, "magnetic_order": "antiferromagnetic"}, "run_times": {"this_property": ["HSE06 single point with band energies (40 atoms, 3×3×3 k-mesh, bands at 4 k-points, spin-polarised): 58 s on 32 vCPUs (AMD EPYC)."]}}